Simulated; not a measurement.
{"formula": "KAgF4", "space_group": "I4/mcm", "property": "spin–orbit splittings at the band edges", "method": {"name": "r²SCAN with spin–orbit coupling", "program": "dft", "known_error": "In our tests on 11 semiconductors with no atom heavier than tellurium, r²SCAN's split-off energies were typically 5% under the measured ones (in Carrier and Wei, arXiv:cond-mat/0403409), while its gaps are usually too narrow, and its spin splittings have had only one test against measurement (Sakano et al., arXiv:1205.3005)."}, "notes": ["The bands, and so the gap, were made self-consistent with spin–orbit coupling, with no atom moved.", "The crystal has an inversion, which with time reversal keeps every level twofold, so no band's spins are split.", "Coordinates of k are in the reciprocal axes of the conventional cell.", "The remaining notes are on the crystal's structure and ground state.", "In our tests on oxides and fluorides of Cu or Ag that is beyond divalent, the gap in r²SCAN was typically 45 to 65% narrower than HSE06's, which may itself be too wide."], "structure": {"cell": {"a": 5.821, "c": 11.643}, "sites": [["K", "4a", 0, 0, 0.25], ["Ag", "4d", 0, 0.5, 0], ["F", "16l", 0.1679, 0.6679, 0.1146]], "relaxed_in": "r²SCAN", "starting_structure": "a measured one from the Crystallography Open Database"}, "values": {"r²SCAN_gap_without_the_coupling_eV": 2.2, "r²SCAN_gap_with_the_coupling_eV": 2.18, "valence_top_at": "zone-boundary point k = (0, 0, 1)", "conduction_bottom_at": "zone-boundary point k = (0.5, 0.5, 0)", "valence_spin_splitting_meV": 0, "valence_spin_splitting_coefficient_α_eV_Å": 0, "conduction_spin_splitting_meV": 0, "conduction_spin_splitting_coefficient_α_eV_Å": 0}, "ground_state": {"method": "r²SCAN", "program": "dft", "energy_above_hull_meV_per_atom": 0, "magnetic_order": "none"}, "notes_on_the_results": {"notes": ["Without the coupling, the valence edge at the zone-boundary point k = (0, 0, 1) has three levels within 238 meV. With it, the second pair of levels there lies 137 meV lower than the first, and the third 322 meV lower. The closest fit to one threefold level has a split-off energy of 201 meV. That doesn't count as a value, since without the coupling another level lies only 125 meV beyond them, and may be among those pairs.", "Without the coupling, the conduction edge isn't a threefold level that lies clear of the other bands, so it gets no split-off energy."]}, "run_times": {"this_property": ["r²SCAN+SOC single point with band energies (12 atoms, 75 k-points, with a search for the band edges over many further k-points): 11 s on 16 vCPUs (AMD EPYC)."]}}